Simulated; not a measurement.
{"formula": "YOF", "space_group": "P2_1/c", "property": "point defect", "of": {"defect": "Zr on Y's site"}, "method": {"name": "r²SCAN supercell at one k-point, searched from several starting structures in PBEsol, corrected for its size, and set against HSE06's band edges", "program": "VASP 6.6.1, with our DFT code for the band edges and the permittivity, and pydefect 0.10.1 for the correction", "known_error": "Twenty donors' levels were 0.15 eV from measured ones on average, but the seven deeper than 0.1 eV were 0.4 off and the worst 1.4; formation energies were 0.5 eV off for Schottky and Frenkel pairs, nearly all in halides, and a like calculation of neutral oxygen vacancies was 0.8 eV off."}, "notes": ["Charges from +1 to −3 were calculated, in a supercell of 72 atoms whose images lie 10.2 Å apart. There, at one mean-value k-point, away from Γ, VASP relaxed 20 defect structures with PBEsol, and then, with r²SCAN, the best at each charge that the defect held. A relaxation stops, often at its first step in the second functional, once it is predicted to gain under 4 meV more in the first or 8 meV in the second, and that gain is counted. One that runs out of steps may have up to 50 meV left. The size correction (after Kumagai and Oba) uses a static permittivity of 7.5 to 11.3 by axis.", "The remaining notes are on the crystal's structure and ground state.", "The gap in r²SCAN is typically 20 to 30% too narrow, by our tests."], "caution": "Some of these results are doubtful; see the notes after them.", "values": {"host_band_gap_eV": 6.66, "stable_charges": [1, 0, -1, -2, -3], "transition_levels": [{"charges": "+1/0", "above_valence_band_eV": 5.37, "below_conduction_band_eV": 1.29}, {"charges": "0/-1", "above_valence_band_eV": 6.02, "below_conduction_band_eV": 0.64}, {"charges": "-1/-2", "above_valence_band_eV": 6.27, "below_conduction_band_eV": 0.39}, {"charges": "-2/-3", "above_valence_band_eV": 6.52, "below_conduction_band_eV": 0.14}], "formation_energy_with_fermi_level_at_valence_band_top_eV": {"+1": -4.04, "0": 1.33, "-1": 7.35, "-2": 13.62, "-3": 20.14}, "formation_energy_with_fermi_level_in_mid_gap_eV": -0.71, "growth_for_these_energies": {"favours_the_defect": "most", "chemical_potentials_from_elements_at_0_K_eV": {"Zr": -0.35, "Y": -1.67}, "in_equilibrium_with": ["solid ZrO (structure by analogy)", "solid Y₃O₂F₅ (structure by analogy)", "solid Y₂Zr₄O₁₁ from our own calculations"]}, "unpaired_electrons": {"+1": 0, "0": 1, "-1": 0, "-2": 1, "-3": 0}, "capture_of_a_carrier": {"charge_before": 0, "captures": "hole", "zero_phonon_line_eV": 5.37, "relaxation_energy_eV": 1.17, "mean_phonon_energy_meV": 63, "huang_rhys_factor": 18.6, "classical_barrier_to_nonradiative_capture_eV": 3.77, "emission_peak_if_radiative_eV": 4.2, "emission_width_at_300_K_eV": 0.7}}, "structure": {"cell": {"a": 5.607, "b": 5.502, "c": 5.596, "beta": 99.7}, "sites": [["Y", "4e", 0.1953, 0.0245, 0.2863], ["O", "4e", 0.036, 0.7478, 0.51], ["F", "4e", 0.4468, 0.1868, 0.6422]], "relaxed_in": "r²SCAN", "starting_structure": "a calculated one from the Alexandria database"}, "ground_state": {"method": "r²SCAN", "program": "our DFT code", "energy_above_hull_meV_per_atom": 6, "magnetic_order": "none"}, "notes_on_the_results": {"notes": ["Aligned by the mean electrostatic potential, HSE06's valence-band top lies 0.74 eV below r²SCAN's, and its conduction-band bottom 0.32 eV above r²SCAN's, whose gap is 5.60 eV with the supercell's settings. Unless it is said below, a deep level stays put while those edges move, so its depth changes by that edge's shift.", "At a charge of +1, it has 4 O at 2.07 to 2.13 Å and 3 F at 2.20 to 2.34 Å, where Y had 4 O at 2.23 to 2.28 Å and 3 F at 2.30 to 2.41 Å. At a charge of 0, with one unpaired electron and 67% of the atoms' spin on one Zr, it has 4 O at 2.10 to 2.18 Å and 3 F at 2.33 to 2.44 Å, where Y had 4 O at 2.23 to 2.28 Å and 3 F at 2.30 to 2.41 Å. At a charge of −1, it has 4 O at 2.07 to 2.15 Å and 1 F at 2.48 Å, where Y had 4 O at 2.23 to 2.28 Å and 3 F at 2.30 to 2.41 Å (of which 2 F are now 2.57 to 2.70 Å away), and lies 0.3 Å off the site. At a charge of −2, with one unpaired electron and 62% of the atoms' spin on one Zr and three Y, it has 4 O at 2.11 to 2.17 Å and 1 F at 2.36 Å, where Y had 4 O at 2.23 to 2.28 Å and 3 F at 2.30 to 2.41 Å (of which 2 F are now 2.63 to 3.53 Å away), and one F atom has moved 1.6 Å away from the defect's site. At a charge of −3, it has 4 O at 2.10 to 2.14 Å and 1 F at 2.38 Å, where Y had 4 O at 2.23 to 2.28 Å and 3 F at 2.30 to 2.41 Å (of which 2 F are now 2.72 to 3.45 Å away), and lies 0.3 Å off the site, and one F atom has moved 1.5 Å away from the defect's site.", "At a charge of 0 the defect can capture a hole from the valence-band top, which frees 5.37 eV. The atoms then move, by 1.9 amu^½ Å in mass-weighted distance, and give 1.17 eV to phonons, so the emission peaks at 4.20 eV. Of that relaxation, 0.43 eV is the correction for the cell's size, mostly for the ions' polarisation beyond it. The motion and its forces are only those within the cell. By the forces that set off that motion, the phonons' mean energy is 63 meV, and so the Huang–Rhys factor is 19. That makes the band 0.64 eV wide at half its height in the cold, and 0.70 eV at 300 K. The two states' parabolas cross 3.8 eV up, which is the classical barrier to capture without light. Any error in HSE06's gap passes into these energies. Stiff modes rule the phonons' mean energy, so the Huang–Rhys factor is a lower bound. This isn't the light of a transition within Zr's own d or f shells, which wasn't calculated. The hole is taken from its band's edge, though by this method it first traps itself in this crystal, by 0.79 eV, which would lower the zero-phonon line by as much. In our tests in GaN, this method's emission peaks were 0.15 to 0.9 eV too low.", "Where Zr has a partly filled d or f shell, its levels are less sure, since r²SCAN misplaces such a shell. That near the conduction-band bottom, and at so high a charge, (−2/−3) may not lie in the gap at all, given the error of the correction for the cell's size.", "F₂ and O₂ are taken as no richer than at 1000 K and 1 bar, and all else is at 0 K. With the Fermi level less than 4.04 eV above the valence-band top its energy is below zero, so it would form until it had pushed the Fermi level back.", "The level (−2/−3) lies inside r²SCAN's own conduction band, and would leave the gap if it moved with that edge to HSE06's. By this method, the last electron at a charge of −1, −2 and −3 is bound hardly more deeply, if at all, than one that traps itself in the perfect crystal, which gains 0.60 eV with its self-interaction avoided. So it may belong or pass to the host, and those charges may not be stable. Each charge's spin was chosen at a k-point that splits degenerate levels, and in PBEsol unless another came close there, so a higher one may be the true one. Only the nearest neighbours are listed, so longer bonds may be left out. HSE06 often makes so wide a gap too narrow, by a few tenths of an eV or, in the widest, by over 2 eV, so levels may lie further from one edge or both than is given, and one just inside the true gap may be missed. The edges' error also passes into the formation energies of charged states, and of those with a shallow or localised carrier.", "The remaining notes are on the crystal's structure and ground state.", "The crystal lies 6 meV per atom above another structure of this formula, a measured one (COD 2106385) in space group R-3m."]}, "run_times": {"this_property": ["Our DFT code, r²SCAN single point (12 atoms, 60 k-points): 8 s on 4 vCPUs (AMD EPYC).", "Our DFT code, HSE06 single point with band energies (12 atoms, 36 k-points, bands at 5 k-points): 42 s on 16 vCPUs (AMD EPYC).", "Our DFT code, r²SCAN single point with band energies (12 atoms, 126 k-points, bands at 4 k-points): 10 s on 4 vCPUs (AMD EPYC).", "Our DFT code, r²SCAN DFPT Γ-point phonons, permittivity and Born charges with their ground state (12 atoms, 60 k-points, further k-points of its own for the field's response): 19 s on 16 vCPUs (AMD EPYC).", "pydefect, finite-size charge corrections, 23 runs: 2 to 3 s each on 4 vCPUs, summing to 53 s.", "Its runs, timed or not, include those on the perfect crystal, and any on an element, but not those behind its hull of competing phases."]}}